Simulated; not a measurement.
{"formula": "YS", "space_group": "Fm-3m", "property": "sound speeds, the Debye temperature, and rough estimates of the thermal conductivity", "method": {"name": "Christoffel's equation for sound, starting from the crystal as relaxed in rev-vdW-DF2", "program": "VASP 6.6.1", "run_in": "rev-vdW-DF2", "by_quantity": ["Debye temperature, longitudinal speed of sound, transverse speed of sound: rev-vdW-DF2, from the elastic constants"], "in_general": "The elastic constants, from strained cells in the ground state's own method, give the speeds and the Debye temperature. Cahill's model gives the conductivity of a glass, and Slack's formula a rough one for the crystal, with no scattering calculated and the anharmonicity guessed from Poisson's ratio. In our test on 51 measured crystals, with r²SCAN's elastic constants, Slack's was typically off by a factor of 2.6, either way. The ground state's own program gives the stresses. Our own scripts fit the elastic constants to them, and apply the published formulas."}, "structure": {"cell": {"a": 5.501}, "sites": [["Y", "4a", 0, 0, 0], ["S", "4b", 0.5, 0.5, 0.5]], "relaxed_in": "rev-vdW-DF2", "starting_structure": "a measured one from the Crystallography Open Database"}, "values": {"longitudinal_sound_speed_of_a_polycrystal_in_km/s": 5.78, "shear_sound_speed_of_a_polycrystal_in_km/s": 3.08, "Debye_mean_of_the_sound_speeds_in_km/s": 3.2, "highest_sound_speed_in_any_direction_in_km/s": 7.19, "lowest_sound_speed_in_any_direction_in_km/s": 2.16, "acoustic_impedance_of_a_polycrystal_in_MRayl": 27.9, "Debye_temperature_from_the_elastic_constants_in_K": 346, "least_lattice_thermal_conductivity_at_300_K_by_Cahill's_model_in_W/(m_K)": 0.79, "lattice_thermal_conductivity_at_300_K_by_Slack's_formula_in_W/(m_K)": null}, "notes_on_the_results": {"notes": ["Sound, from the elastic constants by VASP's rev-vdW-DF2: in a polycrystal 5.78 km/s lengthwise and 3.08 in shear, from a bulk modulus of 99.9 GPa, a shear modulus of 45.8 GPa and a density of 4.83 g/cm³. Its acoustic impedance is 27.9 MRayl.", "The three waves' speeds in km/s are 7.19, 2.16 and 2.16 along a. Over all directions they range from 2.16 to 7.19.", "Debye temperature: 346 K, from a mean speed of 3.20 km/s, which is over the single crystal's directions and weights the slowest waves most.", "Cahill's model gives 0.79 W/(m K) at 300 K for the conductivity that its lattice would have as a glass, which is roughly the least that it could have.", "In rev-vdW-DF2 it is a metal, whose electrons carry and scatter heat, so Slack's estimate is left out."]}, "run_times": {"this_calculation": ["The learned potential PET-OMat, finite-difference Hessian to precondition DFT's relaxation, 2 runs (2 atoms): 1 s each on 4 vCPUs (AMD EPYC).", "VASP, rev-vdW-DF2 relaxation in a fixed cell for the elastic constants, 2 runs (2 atoms, 21×21×21 k-mesh, 1 step): 87 to 89 s each on 16 vCPUs (AMD EPYC).", "Together these used 47 vCPU-minutes."]}}